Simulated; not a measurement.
{"formula": "Cr6GaSi", "space_group": "Pm-3", "property": "orbital make-up of the electronic states", "method": {"name": "r²SCAN, with Löwdin's projections of the states", "program": "our DFT code", "known_error": "In our tests on 61 crystals, our DFT code and VASP agreed within 0.05 eV on a centre and 1 point on a share nine times in ten, but another choice of orbitals often changes a share by 10 to 60% of itself, and typically moves a centre by 0.1 eV, or by 0.3 for an early metal's d and 0.7 for a metal's p."}, "notes": ["Our DFT code projects the states on free atoms' orbitals, made orthogonal by Löwdin's method, and our own script averages over energy, so counts and shares are approximate.", "A shell's centre is the mean energy of the middle 80% of its filled states, over all its element's atoms, and its marks are the means around their 10% and 90% points. Its count includes its share of the bonds, so a formally empty shell has one too.", "Energies are from the Fermi level, and states are counted down to −17 eV. A shell may have gaps between its marks, so its centre is a mean and needn't be a level. Weight in a distant band can pull a mark far out, and the centre too.", "Densities of states are of both spins, and are converged to about 5%, except beside narrow peaks and in dips. Those at the Fermi level are averaged over about 0.1 eV, so beside a steep edge they take in its tail.", "The rest of the states lies in shells that aren't named, such as most elements' outer s, or in no orbital, as between the atoms. Most metals' empty p shells aren't projected on, so their neighbours' counts and shares take in part of that weight.", "The remaining notes are on the crystal's structure and ground state.", "r²SCAN puts the magnetic metals Cr, Fe and Co too low in energy beside many of their compounds, so one that has been made can seem unstable, most of all where that element is among its competing phases.", "r²SCAN can give a metal moments that are too large, or that the real one lacks, and can choose the wrong order."], "caution": "The crystal's structure or ground state is in some doubt; see the notes after the results.", "structure": {"cell": {"a": 4.631}, "sites": [["Cr", "6f", 0.2556, 0, 0.5], ["Ga", "1a", 0, 0, 0], ["Si", "1b", 0.5, 0.5, 0.5]], "relaxed_in": "r²SCAN", "starting_structure": "a calculated one, made by putting other elements into a structure from the Materials Project or the Crystallography Open Database and relaxing it with the learned potential PET-OMat"}, "values": {"filled_shells": {"Cr 3d": {"electrons_per_atom": 5.2, "centre_eV": -2.35, "lower_mark_eV": -4.5, "upper_mark_eV": -0.7}, "Ga 4s": {"electrons_per_atom": 1.1, "centre_eV": -7.89, "lower_mark_eV": -8.8, "upper_mark_eV": -4.2}, "Ga 4p": {"electrons_per_atom": 2.6, "centre_eV": -3.49, "lower_mark_eV": -5.8, "upper_mark_eV": -1.2}, "Si 3p": {"electrons_per_atom": 3.0, "centre_eV": -4.26, "lower_mark_eV": -5.9, "upper_mark_eV": -1.7}}, "states_at_the_fermi_level_per_eV_per_atom": 0.42, "mean_states_per_eV_per_atom_in_ranges_from_the_fermi_level": {"−1.5 to 0 eV": 0.8, "−0.3 to 0 eV": 0.51, "0 to 0.3 eV": 0.55, "0 to 1.5 eV": 0.89}, "shares_at_the_fermi_level_percent": {"Cr 3d": 85, "Si 3p": 3, "Ga 4p": 3, "the rest": 8}, "states_at_the_fermi_level_per_eV_per_atom_of_its_element": {"Cr 3d": 0.48, "Ga 4s": 0.012, "Ga 4p": 0.1, "Si 3p": 0.1}}, "ground_state": {"method": "r²SCAN", "program": "our DFT code", "energy_above_hull_meV_per_atom": 74, "magnetic_order": "antiferromagnetic"}, "notes_on_the_results": {"notes": ["Within 1.5 eV of the Fermi level the density of states, per eV and atom and averaged over about 0.1 eV, is highest (1.39) at −0.65 eV. It stays above half of that from −0.88 to −0.48 eV. Within 1.5 eV of the Fermi level it is lowest (0.35) at −0.35 eV.", "The remaining notes are on the crystal's structure and ground state.", "In its magnetic order, a distortion strains the crystal by up to 1.0%, which is averaged out in the structure that is given."]}, "run_times": {"this_property": ["Our DFT code, r²SCAN single point with density of states (8 atoms, 8×8×8 k-mesh, 14×14×14 k-mesh for the density of states, spin-polarised): 73 s on 16 vCPUs (AMD EPYC)."]}}